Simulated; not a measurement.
{"fragment": "O", "formula": "O", "covered_by": "Si*, 25 in the cell, or 15.8 a nm²", "face": "PtSi(011)", "about": "Part of a network of reactions for the thermal atomic layer deposition of PtSi on itself. The slab was cut from the crystal at rev-vdW-DF2's lattice (a = 5.657, b = 3.626, c = 5.967 Å), and is 8.2 Å thick, with its lowest 50% of atoms held and Si outermost. In rev-vdW-DF2 it had the lowest surface energy of 37 endings of 9 low-index faces that aren't polar, each in its smallest cell, at chemical potentials midway between those of the film's equilibria with its two neighbouring solids. In rev-vdW-DF2's tests of this slab with Cl, CO and an adatom, a finer k-mesh than the energies' moved an energy of adsorption by up to 0.02 eV (1.4%), and more held layers by 0.11 eV (9.7%), where the percentages are of those energies' mean size.", "method": "Plane-wave PAW DFT in our DFT code. rev-vdW-DF2 made the structures and vibrations, from starts that learned potentials proposed, and r²SCAN+rVV10, optB88-vdW and RPBE are single points on those structures. optB88-vdW is close kin to rev-vdW-DF2, so their agreement shows little. RPBE has no dispersion, so it binds large fragments too weakly, to the slab and to each other. A star marks what is adsorbed. Energies are electronic, with no zero-point energy unless they say so. PET-MAD ran with D3 dispersion. The slab is Pt48Si48, with its lowest 48 atoms held, in a cell of 1.58 nm² by 25 Å, with a dipole correction. Its k-mesh is 2×2 shifted for structures and 2×2 shifted for energies, which are extrapolated from a Gaussian smearing of 0.2 eV. Each energy had a search for lower electronic states. rev-vdW-DF2's also tested for a magnet, and the other methods have spin only where it found one. In a bond or a structure the slab's atoms are marked (s) and the layer's (l), and z is from the slab's highest atom under the layer alone. Atoms count as bonded within 1.22 times the sum of their covalent radii plus 0.1 Å, and hollows of different stacking aren't told apart. Wavenumbers are with the slab held still, so by the reduced mass the stretch of a bond to one of its atoms is too low, by up to about half where that atom is much the lighter. The layer is held still too, so the stretch of a heavy atom's bond to one of its light atoms can be several times too low. The layer serves as the surface. Its atoms stay near their places in the lowest arrangement found in which all touch the slab, and none of the slab's moves by over about 1.8 Å. Each energy is taken against that layer alone. Whatever the equation names is added to the whole layer. Whether such a layer would form, or last at a process's temperature, isn't tested here.", "the_layer_alone_in_rev-vdW-DF2": {"copies_by_their_bonds": {"Si to 1 Pt and 1 Si": 13, "Si to 1 Si": 7, "Si to 1 Pt and 2 Si": 2, "Si to 2 Pt and 1 Si": 2, "no bond to the slab": 1}, "contacts_of_bonding_length_between_copies": {"Si–Si": 39}, "it_rebuilds_the_face": "It moves atoms of the slab by up to about 0.8 Å."}, "known_errors": ["Against 9 binding energies of H, O and small molecules on Ru, Rh and Ir, derived from measurements, the mean absolute error was 0.33 eV (29% of the mean size) in rev-vdW-DF2, 0.49 (43%) in r²SCAN+rVV10, 0.33 (29%) in optB88-vdW and 0.29 (25%) in RPBE. In rev-vdW-DF2, all of them were too strong. RPBE's error is mostly that of NH₃ and two alkanes, which it binds too weakly or not at all. In rev-vdW-DF2, 7 differences between them of over 0.2 eV (0.61 on average) were 25% off, and 100% had the right sign. So rev-vdW-DF2 missed our pass mark (0.2 eV and 25%, with differences under 50% off and 85% right in sign). Trends between faces are barely tested. No measured case had a halogen, a precursor or a large ligand, or was on Mo or a compound.", "That check is of clean faces. Among spectators only two values were checked, water's binding among O on Ru and CO's barrier to burning among O on Rh (with 0.44 of a layer, against the measured 0.5), and the mean absolute error was 0.18 eV (20% of the mean size) in rev-vdW-DF2, 0.33 (37%) in r²SCAN+rVV10, 0.18 (21%) in optB88-vdW and 0.27 (30%) in RPBE. These are too few for a pass.", "A lower arrangement may exist. A fragment that is no step's reactant has seldom had such a start.", "Of 161 random states and tops on covered faces, a search twice as long from another seed found one lower by over 0.1 eV for 29 (18%), by 1.12 eV at most, and only a higher one for 25. It found one for 1 of the 2 that had none.", "In 14 random cases with no spin in the narrower cells, VASP's r²SCAN+rVV10 gave the saddles' heights over their two ends within 0.008 eV of this program's on average (1.0% of their mean size), and 0.04 eV at worst."], "search": "The learned potential PET-MAD relaxed 32 starts. Another learned potential relaxed the lowest again, with more starts. DFT relaxed 4 of the proposed structures.", "reaction": "H2O(g) → O* + H2(g)", "its_energy_eV": {"covered": {"rev-vdW-DF2": -1.03, "r²SCAN+rVV10": -1.16, "optB88-vdW": -1.13, "RPBE": -0.56, "range": "0.60 eV, 62% of their mean size (0.13 eV without RPBE)", "signs": "agree"}, "clean": {"rev-vdW-DF2": -0.41, "r²SCAN+rVV10": -0.51, "optB88-vdW": -0.56, "RPBE": -0.14}}, "rise_from_the_clean_face_eV": {"rev-vdW-DF2": -0.62, "r²SCAN+rVV10": -0.65, "optB88-vdW": -0.57, "RPBE": -0.42, "range": "0.23 eV, 41% of their mean size (0.08 eV without RPBE)", "signs": "agree"}, "in_rev-vdW-DF2": {"bonded": "O to 2 Si", "bonded_on_the_clean_face": "O to 2 Si", "bonds_to_the_slab_Å": {"O1–Si(l)": [1.66, 1.72]}, "bader_charge_e": -1.61, "work_function_eV": {"the_layer_alone": 4.58, "with_it": 4.59}, "wavenumbers_cm-1": "243 419 676", "structure_Å": "O1 0.00 0.00 2.22; Si(l) 0.51 1.53 1.61; Si(l) -0.62 -1.26 1.33"}, "notes_on_the_results": {"doubts": ["O* on the clean face moves an atom of the slab by 1.6 Å, so it doesn't simply lie on the face as that was cut."]}, "run_times": ["a search for a fragment's layers with the learned potential PET-MAD (124 atoms): 2,722 s on 16 vCPUs (AMD EPYC).", "anneals by molecular dynamics, and relaxations with a learned potential, and not DFT (121 atoms): 119 s on one shared H100.", "relaxations with a learned potential, and not DFT, 2 runs (121 to 122 atoms): 1 to 4 s each on one shared H100.", "rev-vdW-DF2 relaxation of a slab in our DFT code, 9 runs (121 to 122 atoms): 114 to 180 s each on 16 vCPUs (AMD EPYC, Intel Xeon).", "rev-vdW-DF2 single point on a slab in our DFT code, with a search for lower electronic states, 3 runs (121 to 122 atoms): 32 to 336 s each on 16 vCPUs (AMD EPYC).", "a search for a fragment's poses with the learned potential PET-MAD (122 atoms): 184 s on 16 vCPUs (Intel Xeon).", "r²SCAN+rVV10 single point on a slab in our DFT code, with a search for lower electronic states, 2 runs (121 to 122 atoms): 256 to 257 s each on 16 vCPUs (AMD EPYC, Intel Xeon).", "optB88-vdW single point on a slab in our DFT code, with a search for lower electronic states, 2 runs (121 to 122 atoms): 38 to 61 s each on 16 vCPUs (AMD EPYC).", "RPBE single point on a slab in our DFT code, with a search for lower electronic states, 2 runs (121 to 122 atoms): 32 to 42 s each on 16 vCPUs (AMD EPYC).", "rev-vdW-DF2 force constants of an adsorbate by finite differences in our DFT code (122 atoms): 249 s on 16 vCPUs (Intel Xeon)."]}